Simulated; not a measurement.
{"formula": "NiPdGe", "space_group": "P4/nmm", "property": "barrier to an atom's migration", "of": {"atom": "Ge", "mechanism": "interstitial", "path": "the easiest"}, "method": {"name": "r²SCAN in a supercell, on paths from nudged elastic bands in the learned potential PET-MAD", "program": "The DFT code, with UPET 0.3.1 and ASE 3.30 for the paths", "known_error": ""}, "notes": ["The barrier is the least energy, above the lowest form of one isolated interstitial, at which the hops that were found join into an endless path. The energy to make the interstitial, its binding to other defects, and zero-point motion are left out.", "The supercell has 48 atoms and repeats every 9.5 Å, with the crystal's lattice held. The interstitial is neutral, since the crystal is a metal.", "The potential's own figures and the hops' lengths come from structures that the learned potential PET-MAD relaxed and DFT didn't. The potential was trained on r²SCAN.", "The search follows a limited number of forms and hops, and can miss a lower path.", "Fixed settings of the search for hops, unless a run says otherwise: BFGS relaxes the defect's forms to 0.015 eV/Å or for 150 steps, whichever comes first. Each hop is first relaxed halfway along, in up to 5 of the roomiest ways past the atoms in between. Only hops that may bear on a barrier, and a few more, get a band, by one of those ways. Another way gets one only if its middle lies below that band's top, so a lower way can be missed. A band starts with 5 to 9 images between its ends, and has springs of 1 eV/Å² and the improved tangent. FIRE moves it to 0.3 eV/Å or for 25 steps, and then, with its top image climbing and looser limits for the others, to 0.04 eV/Å or for 80 steps. A band that passes a resting place is split there. A top image that hasn't settled is then moved on its own, by BFGS. A hop is given up if its ends relax to other places, if over 0.12 eV/Å is left on its top image, or if an atom jumps over 2.2 Å between images. In a larger cell BFGS relaxes each form and saddle to 0.01 eV/Å or for 110 steps, with a saddle kept from moving along its unstable mode, or along its band if none is found. It counts as lost there if its fastest atom's distance to one of its 4 nearest neighbours changes by over 0.3 Å. Any band still running 120 minutes into the search is stopped, and so is any relaxation at 180 minutes.", "Fixed settings of the denser bands in PET-MAD: up to 12 hops that still have no saddle, and may decide the easiest path or the barrier that was asked for, get such bands from two starts, and keep the lower. Those have 7 to 35 images between their ends, whatever number the run has set, and springs of 5 eV/Å². FIRE moves them whole for up to 250 steps, and only then do their top images climb, by BFGS. They are given up 220 minutes into the search, and in this potential the search's other two limits on time are 180 minutes longer than usual.", "Fixed settings of DFT's correction of a hop: it takes up to 10 quasi-Newton steps, which start from the potential's force constants and move no atom over 0.2 Å. They end once the next is predicted to change the energy by under 0.02 eV, or 0.06 after the last that is allowed, and that change is added. A saddle whose first forces reach 0.15 eV/Å (rms) is also tested by a step off it, if any step is left."], "caution": "Some of these results are doubtful; see the notes after them.", "structure": {"origin_choice": 2, "cell": {"a": 3.609, "c": 6.214}, "sites": [["Ni", "2a", 0.75, 0.25, 0], ["Pd", "2c", 0.25, 0.25, 0.3604], ["Ge", "2c", 0.25, 0.25, 0.7561]], "relaxed_in": "r²SCAN", "starting_structure": "a calculated one from the Materials Project"}, "values": {"barrier_eV": 0.94, "path_crosses_the_crystal": "in the ab plane", "hops_calculated_in_DFT": [{"between": "form A and form C", "atoms_move_by_Å": [1.2, 1.18], "saddle_above_the_lowest_form_eV": 0.94}, {"between": "form B and form C", "atoms_move_in_step": false, "atoms_move_by_Å": [3.46, 2.42, 1.2], "saddle_above_the_lowest_form_eV": 0.94}, {"between": "form C and form C", "atoms_move_in_step": false, "atoms_move_by_Å": [3.48, 2.45, 1.2, 1.2], "saddle_above_the_lowest_form_eV": 0.94}], "energy_above_the_lowest_form_eV": {"form A": 0.0, "form B": 0.22, "form C": 0.94}, "by_the_learned_potential_alone": {"barrier_without_size_correction_eV": 0.57, "energies_along_the_limiting_hop_without_size_correction_eV": [0.0, 0.05, 0.18, 0.33, 0.48, 0.56, 0.57]}}, "ground_state": {"method": "r²SCAN", "program": "dft", "energy_above_hull_meV_per_atom": 0, "magnetic_order": "none"}, "notes_on_the_results": {"notes": ["As the potential relaxes it in this supercell, without DFT, the interstitial can rest in several forms. Form A is at (0.25, 0.75, 0.45), with 4 Pd at 2.37 to 2.41 Å, 4 Ge at 2.45 to 2.70 Å and 1 Ni at 2.52 Å. Form B, which is 0.21 eV higher, is at (0.23, 0.25, 0.24), with 4 Ni at 2.31 to 2.47 Å, 1 Pd at 2.31 Å and 4 Ge at 2.52 to 2.84 Å (1 atom of Pd has moved 1.7 Å). Form C, which is 0.57 eV higher, is a pair of Ge atoms 2.34 Å apart, in place of one on a site of Ge.", "As the potential relaxes it, form A has equivalent places 0.6 Å apart, which the search counts as one. No saddle was sought for the step between them, so if the path needs that step, the barrier may be higher.", "The barrier isn't corrected for the strain between the defect and its periodic copies, which is often worth 0.1 eV. The potential's correction, from a cell of 288 atoms (16.1 Å), wasn't applied, since the potential misses r²SCAN's energy for a form or saddle here by over 0.2 eV. With the larger cell's energies, the potential's own barrier would go from 0.57 to 0.48 eV. No elastic band was run there, and its forms and saddles were only relaxed again, so one of them may have turned into another.", "In the potential the limiting hop only rises, with no saddle, so its top is the interstitial at its upper end.", "On the potential's interstitial and saddle, r²SCAN found forces of 0.11 eV/Å (rms). Relaxing them in r²SCAN moved atoms by up to 0.19 Å. That took 3 steps for the interstitial and 1 step for the saddle.", "Of 40 candidate hops, the potential has a finished band for 26. The search dropped 8 of the 40 beforehand, for lying over about 5 eV halfway or for sliding to another resting place. With no correction for the cell's size, it has the limiting hop's top at 0.57 eV. The lowest hops that this calculation left to the potential are one from form C to form C, in which 3 atoms move, but not in step, by 2.68, 1.20 and 1.20 Å, with its top at 1.00 eV; one from form A to form C, in which 2 atoms move, but not in step, by 3.16 and 1.20 Å, at 1.01 eV; one from form A to form C, in which 3 atoms move together, by 2.45, 2.21 and 1.20 Å, at 1.01 eV. Those with no finished band include one from form B to form C, in which 2 atoms move, by 1.74 and 1.20 Å, whose roughly relaxed middle lies at 0.90 eV.", "No barrier is given for all three directions, since DFT didn't settle the saddle in 10 steps from the learned potential's structure.", "In the supercell the potential has 0.57 eV for the saddle that limits its own easiest path, and on the same structures, with no atom moved, a second potential, PET-OMat, has 0.94 eV.", "The remaining notes are on the crystal's structure and ground state.", "Learned potentials relaxed some other structures of this formula and put them higher, and DFT didn't calculate them, so one may still be lower."]}, "run_times": {"this_property": ["The learned potential PET-MAD, relaxations and nudged elastic bands for an interstitial's hops, then single points of the smaller cell in PET-OMat (49 atoms, at least 26 paths, minima and saddles relaxed again with 289 atoms): 2.6 h on 16 vCPUs (Intel Xeon).", "The learned potential PET-MAD, finite-difference Hessian to precondition DFT's steps, 6 runs (49 atoms): 36 to 62 s each on 4 vCPUs (AMD EPYC), summing to 5.2 min.", "r²SCAN single point, 14 runs (49 atoms, 96 k-points): 54 s to 3.4 min each on 16 vCPUs, summing to 23 min.", "Together these used 48 vCPU-hours."]}}